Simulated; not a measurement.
{"formula": "CaSi", "space_group": "P2_12_12_1", "property": "Bader charges", "method": {"name": "r²SCAN, with Bader's analysis of the density", "program": "our DFT code", "known_error": "In our tests on over 100 crystals, our DFT code's and VASP's mean charges of an element differed by 0.01 e in the median, and by about 0.3 e at most, in perchlorates, where our DFT code's match a calculation with all the electrons."}, "notes": ["Sites are numbered by element in the order of the structure's list, and are given only where an element's atoms differ by 0.05 e or more.", "A Bader charge is not an oxidation state: in a salt it's usually smaller, and in an alloy it also counts how the atoms share the space.", "Our own script averages the atoms' charges, and gives any maximum of the density on a bond between two like atoms of a non-metal or metalloid to those atoms."], "values": {"mean_charges_e": {"Ca": 1.33, "Si": -1.33}, "charges_of_unlike_sites_e": {"Si1": -1.4, "Si2": -1.27}, "mean_basin_volumes_Å3": {"Ca": 15.1, "Si": 32.2}}, "structure": {"cell": {"a": 5.93, "b": 5.999, "c": 10.626}, "sites": [["Ca", "4a", 0.0994, 0.0969, 0.0681], ["Ca", "4a", 0.1654, 0.3459, 0.7197], ["Si", "4a", 0.0976, 0.5594, 0.969], ["Si", "4a", 0.1691, 0.1607, 0.3636]], "relaxed_in": "r²SCAN", "starting_structure": "a calculated one from the Alexandria database"}, "ground_state": {"method": "r²SCAN", "program": "our DFT code", "energy_above_hull_meV_per_atom": 84, "magnetic_order": "none"}, "notes_on_the_results": {"notes": ["The remaining notes are on the crystal's structure and ground state.", "The crystal lies 84 meV per atom above another structure of this formula, a measured one (COD 1537395) in space group Cmcm.", "At its size, the gap in r²SCAN is typically 20 to 40% too narrow, by our tests, and can be under half the real one."]}, "run_times": {"this_property": ["Our DFT code, r²SCAN single point with Bader charges (16 atoms, 100 k-points): 55 s on 4 vCPUs (Intel Xeon)."]}}